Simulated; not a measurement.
{"formula": "EuNi5", "space_group": "P6/mmm", "property": "Mössbauer parameters", "of": {"nucleus": "151Eu"}, "method": {"name": "r²SCAN", "program": "dft", "known_error": "In our tests its isomer shifts missed 26 measured ones by 1.3 mm/s on average, of a range of 14."}, "notes": ["The parameters are for atoms at rest. Velocities are for the γ ray of 21.54 keV. The coupling is eQVzz, for the ground level's tabulated quadrupole moment Q of +903 mb (Stone, IAEA, INDC(NDS)-0833, 2021).", "The isomer shift is against EuF₃, from the density at the nucleus by a straight line that is fitted to the measured shifts of 26 sites. It spreads the shifts of Eu(II) about half as widely again as they are measured. For Eu(III) it has held only in oxides and a fluoride. Beside Cl and Br, r²SCAN left that ion partly divalent, and its shift 4 mm/s too low. We haven't compared this nucleus's calculated couplings with measured ones.", "Spin–orbit coupling is left out, which can move the gradients at and beside Eu. In our tests it moved some heavy elements' by next to nothing, and Bi's in Bi₂Se₃ by over half.", "The gradients are those of the magnetic state, whose order, uneven filling of the orbitals or slight distortion can give a site a gradient or an asymmetry that the structure's symmetry forbids.", "In a metal, Eu that is really trivalent or of intermediate valence can come out too nearly divalent, with a shift that is several mm/s too low.", "The remaining notes are on the crystal's structure and ground state.", "r²SCAN puts Eu's filled 4f levels too high, which narrows the gap of a compound of divalent Eu or closes it, and its volume can be 5% too small. It also binds trivalent Eu too weakly, by about 0.6 eV for each Eu atom beyond its usual error, in our test against measurement.", "r²SCAN can give a metal moments that are too large, or that the real one lacks, and can choose the wrong order."], "structure": {"cell": {"a": 4.928, "c": 3.899}, "sites": [["Eu", "1a", 0, 0, 0], ["Ni", "2c", "1/3", "2/3", 0], ["Ni", "3g", 0.5, 0, 0.5]], "relaxed_in": "r²SCAN", "starting_structure": "a measured one from the Crystallography Open Database"}, "values": {"sites": {"Eu": {"isomer_shift_mm_per_s": -2.6, "quadrupole_coupling_mm_per_s": 6.04, "Vzz_1e21_V_per_m2": 4.81, "asymmetry": 0, "Vzz_axis": "along c"}}}, "ground_state": {"method": "r²SCAN", "program": "dft", "energy_above_hull_meV_per_atom": 0, "magnetic_order": "ferrimagnetic"}, "notes_on_the_results": {"notes": ["No hyperfine field is given, since in our tests at Eu and Gd its contact part was 3 to 8 times the whole measured field."]}, "run_times": {"this_property": ["r²SCAN single point with electric field gradients (6 atoms, 6,069 k-points, spin-polarised): 50 s on 16 vCPUs (AMD EPYC).", "r²SCAN single point with electric field gradients (6 atoms, 2,704 k-points, spin-polarised): 2.0 min on 4 vCPUs (AMD EPYC).", "Together these used 21 vCPU-minutes."]}}